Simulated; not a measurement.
{"step": "HCOOH* → CHOH* + O*", "face": "Ni(111)", "about": "Part of a network of reactions for the thermal atomic layer deposition of Ni on itself. The slab was cut from the crystal at rev-vdW-DF2's lattice (a = 3.497 Å), and is 6.1 Å thick, with its lowest 50% of atoms held. It's a magnet in rev-vdW-DF2, with up to 0.7 μB on an atom, and the learned potentials that proposed its structures take no spin. In rev-vdW-DF2's tests of this slab with Cl, CO and an adatom, a finer k-mesh than the energies' moved an energy of adsorption by up to 0.01 eV (0.8%), a wider cell (where the site was the same) by 0.007 eV (0.4%), and more held layers by 0.01 eV (0.6%), where the percentages are of those energies' mean size. r²SCAN+rVV10 makes the clean slab a stronger magnet than rev-vdW-DF2 does (0.81 μB an atom against 0.65), and can stand apart on it: counted from CH₄ and H₂, it puts a C atom 0.48 eV higher, against at most 0.13 on the pure metals without spin.", "method": "Plane-wave PAW DFT in our DFT code. rev-vdW-DF2 made the structures and vibrations, from starts that learned potentials proposed, and r²SCAN+rVV10, optB88-vdW and RPBE are single points on those structures. optB88-vdW is close kin to rev-vdW-DF2, so their agreement shows little, and RPBE has no dispersion, so it binds large fragments too weakly. A star marks what is adsorbed. Each fragment is alone in its cell on a clean face, where a film that grows is crowded and rough. Energies are electronic, with no zero-point energy unless they say so. The slab is Ni64, with its lowest 32 atoms held, in a cell of 0.85 nm² by 22.5 Å, with a dipole correction. Its k-mesh is 2×2 shifted for structures and 3×3 shifted for energies, which are extrapolated from a Gaussian smearing of 0.2 eV. Each energy had a search for lower electronic states. rev-vdW-DF2's also tested for a magnet, and the other methods have spin only where it found one. Wavenumbers are with the slab held still, so by the reduced mass the stretch of a bond to one of its atoms is too low, by up to about half where that atom is much the lighter. Reactants and products are each at their lowest found, and apart, from runs that aren't among those timed here. Free molecules and solids were relaxed in rev-vdW-DF2 too, in cells and meshes of their own, and each method has one cutoff for them and the slab. Atoms count as bonded within 1.22 times the sum of their covalent radii plus 0.1 Å, and hollows of different stacking aren't told apart.", "search": "The learned potential PET-MAD began 18 scans and 40 guesses with the bonds half made, and refined the lowest, which it also tried at 24 other places. Another learned potential climbed from 32 copies of the lowest tops. DFT tried 4 of the lowest paths, and a lower one may exist. Moves between sites and conformers are taken to be faster than the step. One calculator jumped between all these structures, which is the likely cause of any warning on its trajectory's energy.", "known_errors": ["Against 15 barriers of small molecules on Ru, Rh, Ir and NiAl, derived from measurements (three are those of functionals that match molecular beams, one of them RPBE), the mean absolute error was 0.41 eV (46% of the mean size) in rev-vdW-DF2, 0.50 (55%) in r²SCAN+rVV10, 0.35 (39%) in optB88-vdW and 0.16 (18%) in RPBE. On average rev-vdW-DF2 put the 7 from the gas 0.56 eV (77%) too low, the 5 splittings on the surface 0.29 eV (31%) too low and the 3 recombinations 0.28 eV (22%) too high. In rev-vdW-DF2, 29 differences between them of over 0.2 eV (0.87 on average) were 58% off, and 86% had the right sign. So rev-vdW-DF2 missed our pass mark (0.2 eV and 25%, with differences under 50% off and 85% right in sign). RPBE met it. Trends between faces are barely tested. No measured case had a halogen, a precursor or a large ligand, or was on Mo or a silicide.", "A random 162 steps were searched again on PET-MAD alone, about three times as hard and from another seed. In rev-vdW-DF2 its top was over 0.1 eV lower (about 14% of a typical barrier) in 24, and that much higher in 11. Only 10 of the lower ones were converged saddles that lead to the products, and those were at most 0.5 eV lower.", "As a test of the program alone, VASP made r²SCAN+rVV10 single points on the same structures for 1099 steps of smaller fragments without spin. Its barriers differed from our DFT code's by a mean 0.004 eV (0.6% of their mean size), and by at most 0.03."], "outcome": "The top is a saddle that was converged on DFT's forces, with a negative curvature along its mode. DFT relaxations from its two sides gave the structures before and after it. Those could stop at 0.05 eV/Å, so either may be a shelf and no true minimum.", "top_above_the_reactants_eV": {"rev-vdW-DF2": 1.05, "r²SCAN+rVV10": 1.02, "optB88-vdW": 1.08, "RPBE": 1.4, "range": "0.38 eV, 33% of their mean size (0.06 eV without RPBE)"}, "top_above_the_free_molecule_eV": {"rev-vdW-DF2": 0.39, "r²SCAN+rVV10": 0.18, "optB88-vdW": 0.37, "RPBE": 1.34, "range": "1.16 eV, 204% of their mean size (0.21 eV without RPBE)", "signs": "agree"}, "reaction_energy_eV": {"rev-vdW-DF2": 0.06, "r²SCAN+rVV10": 0.02, "optB88-vdW": 0.16, "RPBE": 0.46, "range": "0.44 eV, 251% of their mean size (0.14 eV without RPBE)", "signs": "too near zero to tell"}, "rates": {"about": "By transition-state theory, at kT/h over the highest in free energy of the top and the two sides, with no tunnelling, diffusion or count of equivalent paths. Where two fragments meet, a constant is per site, and is to be multiplied by both coverages. The adsorbate's atoms vibrate harmonically on a rigid slab, with imaginary modes and those under 50 cm⁻¹ raised to that, which understates the entropy of what is loosely bound.", "°C": [200, 300, 400], "forward": {"rev-vdW-DF2_zero_point_change_to_the_top_eV": -0.04, "rev-vdW-DF2_prefactor_over_the_top_at_300_°C_per_s": "5.1e+11", "log10_rate_constant_per_s": {"rev-vdW-DF2": [0.9, 2.8, 4.1], "r²SCAN+rVV10": [1.2, 3.1, 4.4], "optB88-vdW": [0.6, 2.5, 3.9], "RPBE": [-2.8, -0.2, 1.6], "range": [4.0, 3.3, 2.8], "range_without_RPBE": [0.6, 0.6, 0.5]}}, "backward": {"rev-vdW-DF2_zero_point_change_to_the_top_eV": 0.04, "rev-vdW-DF2_prefactor_over_the_top_at_300_°C_per_s": "5.7e+12", "log10_rate_constant_per_s": {"rev-vdW-DF2": [1.7, 3.6, 5.0], "r²SCAN+rVV10": [1.7, 3.6, 5.0], "optB88-vdW": [2.4, 4.2, 5.5], "RPBE": [2.3, 4.1, 5.4], "range": [0.7, 0.6, 0.5], "range_without_RPBE": [0.7, 0.6, 0.5]}}, "from_the_gas": {"about": "Of an ideal gas that is trapped at every collision, and then either leaves or takes this step, on 15 sites a nm².", "collisions_per_site_and_s_at_10_Pa": [12000.0, 11000.0, 10000.0], "log10_chance_per_collision": {"rev-vdW-DF2": [-8.8, -8.0, -7.4], "r²SCAN+rVV10": [-6.6, -6.2, -5.9], "optB88-vdW": [-8.6, -7.8, -7.3], "RPBE": [-19.0, -16.4, -14.6], "range": [12.4, 10.2, 8.7], "range_without_RPBE": [2.2, 1.8, 1.5]}}}, "in_rev-vdW-DF2": {"apart": {"HCOOH*": "O to 1 Ni", "CHOH*": "C to 3 Ni; H to 1 Ni", "O*": "O to 3 Ni"}, "along_the_path": {"before": {"eV_against_the_top_on_the_structures_mesh": -0.72, "parting_O1–C2_Å": 1.35, "bonded": "O to 2 Ni; C to 1 Ni"}, "top": {"eV_against_the_top_on_the_structures_mesh": 0.0, "parting_O1–C2_Å": 1.97, "bonded": "O to 3 Ni; C to 1 Ni"}, "after": {"eV_against_the_top_on_the_structures_mesh": -0.86, "parting_O1–C2_Å": 2.87, "bonded": "O to 3 Ni; C to 2 Ni"}}, "at_the_top": {"bonds_to_the_slab_Å": {"O1–Ni(s)": [1.85, 1.86, 1.98], "C2–Ni(s)": [1.84]}, "own_bonds_Å": {"C2–H3": 1.1, "C2–O4": 1.31, "O4–H5": 0.99}, "bader_charge_e": -0.64, "bader_charges_e": {"O1": -0.85, "C2": 0.64, "H3": 0.1, "O4": -1.08, "H5": 0.55}, "work_function_eV": {"clean": 5.33, "with_it": 5.07}, "d_band_centre_of_the_bonded_atoms_when_clean_eV": -1.46, "moment_of_the_cell_μB": {"clean": 41.45, "with_it": 40.98}, "largest_move_of_a_slab_atom_Å": 0.19, "wavenumbers_cm-1": "209i 70 181 261 282 381 424 528 632 941 1165 1272 1360 3022 3229", "structure_Å": "O1 0.00 0.00 1.27; C2 1.62 0.86 1.99; H3 1.91 -0.02 2.58; O4 1.34 1.87 2.77; H5 1.13 2.67 2.22; Ni(s) 0.11 -1.42 0.08; Ni(s) -1.18 0.81 0.08; Ni(s) 1.43 0.82 0.17"}}, "notes": ["No barrier was sought between the gas and its adsorbed state."], "run_times": ["a search for a fragment's poses with the learned potential PET-MAD (69 atoms): 486 s on 16 vCPUs (AMD EPYC).", "a search for a step's saddles with the learned potential PET-MAD (69 atoms): 883 s on 16 vCPUs (AMD EPYC).", "rev-vdW-DF2 search for a saddle and its ends in our DFT code, with the learned potential PET-MAD choosing the steps, 2 runs (69 atoms): 708 to 2,976 s each on 16 vCPUs (AMD EPYC, Intel Xeon).", "rev-vdW-DF2 relaxation of a slab in our DFT code (64 atoms): 78 s on 16 vCPUs (AMD EPYC).", "rev-vdW-DF2 single point on a slab in our DFT code, with a search for lower electronic states, 3 runs (64 to 69 atoms): 145 to 224 s each on 16 vCPUs (AMD EPYC, Intel Xeon).", "r²SCAN+rVV10 single point on a slab in our DFT code, with a search for lower electronic states, 2 runs (64 to 69 atoms): 550 to 1,300 s each on 16 vCPUs (Intel Xeon).", "optB88-vdW single point on a slab in our DFT code, with a search for lower electronic states, 2 runs (64 to 69 atoms): 158 to 219 s each on 16 vCPUs (AMD EPYC, Intel Xeon).", "RPBE single point on a slab in our DFT code, with a search for lower electronic states, 2 runs (64 to 69 atoms): 158 to 316 s each on 16 vCPUs (AMD EPYC, Intel Xeon).", "searches for saddles and their ends with a learned potential, and not DFT (69 atoms): 15 s on one shared H100.", "rev-vdW-DF2 force constants of an adsorbate by finite differences in our DFT code (69 atoms): 833 s on 16 vCPUs (Intel Xeon)."]}